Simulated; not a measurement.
{"formula": "SnS2", "space_group": "P-3m1", "property": "point defect", "of": {"defect": "Nb on Sn's site"}, "method": {"name": "r²SCAN+rVV10 supercell at one k-point, searched from several starting structures in PBEsol, corrected for its size, and set against HSE06's band edges, with the energies of the states that are stable or nearly so from a larger supercell of 108 atoms", "program": "VASP 6.6.1, with our DFT code for the band edges and the permittivity, our DFT code for the search for higher spins, and pydefect 0.10.1 for the correction", "known_error": "Twenty donors' levels were 0.15 eV from measured ones on average, but the seven deeper than 0.1 eV were 0.4 off and the worst 1.4; formation energies were 0.5 eV off for Schottky and Frenkel pairs, nearly all in halides, and a like calculation of neutral oxygen vacancies was 0.8 eV off; those tests had no larger supercell."}, "notes": ["Charges from +1 to −3 were calculated, in a supercell of 54 atoms whose images lie 11.0 Å apart. There, at one mean-value k-point, away from Γ, VASP relaxed 17 defect structures with PBEsol, and then, with r²SCAN+rVV10, the best at each charge that the defect held. A relaxation stops, often at its first step in the second functional, once it is predicted to gain under 4 meV more in the first or 8 meV in the second, and that gain is counted. One that runs out of steps may have up to 50 meV left. The size correction (after Kumagai and Oba) uses a static permittivity of 5.6 to 17.0 by axis.", "Where Nb has a partly filled d or f shell, its levels are less sure, since r²SCAN misplaces such a shell.", "The remaining notes are on the crystal's structure and ground state.", "The gap in r²SCAN+rVV10 is typically 20 to 30% too narrow, by our tests."], "caution": "Some of these results are doubtful; see the notes after them.", "structure": {"cell": {"a": 3.661, "c": 5.965}, "sites": [["Sn", "1a", 0, 0, 0], ["S", "2d", "1/3", "2/3", 0.2455]], "relaxed_in": "r²SCAN+rVV10", "starting_structure": "a calculated one from the Materials Project"}, "values": {"host_band_gap_eV": 2.32, "stable_charges": [1, 0, -1], "further_charges_may_be_stable": true, "transition_levels": [{"charges": "+1/0", "above_valence_band_eV": 1.37, "below_conduction_band_eV": 0.94}, {"charges": "0/-1", "above_valence_band_eV": 1.7, "below_conduction_band_eV": 0.62}], "formation_energy_with_fermi_level_at_valence_band_top_eV": {"+1": -0.3, "0": 1.07, "-1": 2.77}, "formation_energy_with_fermi_level_in_mid_gap_eV": 0.85, "growth_for_these_energies": {"favours_the_defect": "most", "chemical_potentials_from_elements_at_0_K_eV": {"Nb": -3.15, "Sn": -1.04}, "in_equilibrium_with": ["solid NbS₂ from the Materials Project"]}, "unpaired_electrons": {"+1": 0, "0": 1, "-1": 2}, "capture_of_a_carrier": {"charge_before": 0, "captures": "hole", "zero_phonon_line_eV": 1.37, "relaxation_energy_eV": 0.29, "mean_phonon_energy_meV": 25, "huang_rhys_factor": null, "classical_barrier_to_nonradiative_capture_eV": null, "emission_peak_if_radiative_eV": 1.08, "emission_width_at_300_K_eV": 0.3}}, "ground_state": {"method": "r²SCAN+rVV10", "program": "our DFT code", "energy_above_hull_meV_per_atom": 0, "magnetic_order": "none"}, "notes_on_the_results": {"notes": ["Aligned by the mean electrostatic potential, HSE06's valence-band top lies 0.39 eV below r²SCAN+rVV10's, and its conduction-band bottom 0.19 eV above r²SCAN+rVV10's, whose gap is 1.74 eV with the supercell's settings. These values leave out spin–orbit coupling, which hardly changes the ground state's gap. Unless it is said below, a deep level stays put while those edges move, so its depth changes by that edge's shift.", "With r²SCAN+rVV10, VASP also relaxed the states that are stable or nearly so in a larger supercell, of 108 atoms whose images lie 14.0 Å apart, and corrected them likewise. That changed their energies by −0.01 eV at +1, +0.14 eV at 0 and −0.03 eV at −1. The results include those changes, while the structures, the relaxation that follows a capture and any other state's energy are the first cell's. Counting from the valence-band top, the first cell alone gave (+1/0) at 1.23 eV; (0/−1) at 1.87 eV. A still larger cell might move (+1/0) and (0/−1) by up to as much again, either way.", "At a charge of +1, it has 6 S at 2.35 to 2.72 Å, where Sn had 6 S at 2.57 Å, and lies 0.5 Å off the site. At a charge of 0, with one unpaired electron and 64% of the atoms' spin on one Nb, it has 6 S at 2.39 to 2.66 Å, where Sn had 6 S at 2.57 Å, and lies 0.3 Å off the site. At a charge of −1, with two unpaired electrons and 64% of the atoms' spin on one Nb, it has 6 S at 2.53 Å, where Sn had 6 S at 2.57 Å.", "Where a closed shell's last filled and first empty orbitals lay close in energy and were at least partly localised, our DFT code relaxed it in r²SCAN+rVV10 both without spin and as a triplet, in the first supercell. For the charge of −1, where they lay 0.35 eV apart, the triplet was then relaxed in VASP too, and there it lies 0.21 eV lower than the closed shell, and so takes its place. For the charge of −3, where they lay 0.13 eV apart, the triplet puts an electron into the conduction band, and so isn't counted as a state of the defect; its total energy is 0.11 eV lower than the closed shell's. With the true, wider gap the defect might hold such a triplet, so the spin at −3 is unsure in r²SCAN+rVV10. The spins' order may differ in the larger supercell, where they weren't compared. No state with opposed spins and no net moment was sought.", "For the charge of −3 the higher spin is passed over only for how its spread carriers are counted. With the true, wider gap the defect might hold them otherwise than in r²SCAN+rVV10, and that spin might then be the lower. So the energy at a charge of −3 turns on that, and isn't settled.", "At a charge of 0 the defect can capture a hole from the valence-band top, which frees 1.37 eV. The atoms then move, by 2.6 amu^½ Å in mass-weighted distance, and give 0.29 eV to phonons, so the emission peaks at 1.08 eV. Of that relaxation, 0.13 eV is the correction for the cell's size, mostly for the ions' polarisation beyond it. The motion and its forces are only those within the cell. By the forces that set off that motion, the phonons' mean energy is 25 meV. That makes the band 0.20 eV wide at half its height in the cold, and 0.30 eV at 300 K. The classical barrier to capture and the Huang–Rhys factor are too sensitive to the small forces that were left on the initial structure to be given. Any error in HSE06's gap passes into these energies. Stiff modes rule the phonons' mean energy, so a Huang–Rhys factor made from it would be a lower bound. In our tests in GaN, this method's emission peaks were 0.15 to 0.9 eV too low.", "This method gives each carrier all of its band edge's move from r²SCAN to HSE06, or none of it, though a carrier may really take a part. Carriers in a wide orbital are given all of it, which raises the calculated state by 0.4 eV at a charge of −3, and may be too much. So the energy at a charge of −3 turns on that, and isn't settled.", "These numbers aren't settled, and are only for information. With the Fermi level at the valence-band top, the formation energy came out at 8.17 eV at a charge of −3.", "With the Fermi level less than 0.30 eV above the valence-band top its energy is below zero, so it would form until it had pushed the Fermi level back.", "Each charge's spin was chosen in PBEsol, unless a triplet was run as above, and at a k-point that splits degenerate levels, so a higher one may be the true one. Only the nearest neighbours are listed, so longer bonds may be left out."]}, "run_times": {"this_property": ["Our DFT code, r²SCAN single point, 2 runs (3 atoms): 4 s (196 k-points) and 5 s (700 k-points) on 4 vCPUs (AMD EPYC).", "Our DFT code, r²SCAN single point with band energies, 4 runs (3 atoms): from 3 s (196 k-points, bands at 32 k-points) to 4 s (288 k-points, bands at 4 k-points) on 4 vCPUs (AMD EPYC), summing to 15 s.", "Our DFT code, HSE06 single point with band energies (3 atoms, 196 k-points, bands at 6 k-points): 25 s on 16 vCPUs (AMD EPYC).", "Our DFT code, r²SCAN DFPT Γ-point phonons, permittivity and Born charges with their ground state (3 atoms, 243 k-points, 243-point k-mesh for the density and further k-points of its own for the field's response): 14 s on 4 vCPUs (AMD EPYC).", "pydefect, finite-size charge corrections, 25 runs: 2 to 4 s each on 4 vCPUs, summing to 59 s.", "Our DFT code, r²SCAN+rVV10 relaxation of a supercell's atoms, to compare its spins, 4 runs (54 atoms, 1 k-point): from 55 s (3 steps) to 6.3 min (spin-polarised, 10 steps) on 4 vCPUs (Intel Xeon), summing to 14 min.", "Its runs, timed or not, include those on the perfect crystal, and any on an element, but not those behind its hull of competing phases."]}}